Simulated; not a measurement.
{"formula": "LaAg2F6", "space_group": "C2/m", "property": "phonon spectrum", "method": {"name": "harmonic phonons by finite displacements in r²SCAN", "program": "Our DFT code for the forces and phonopy 4.13 for the interpolation, with our own scripts for the force constants and sums", "known_error": "In our tests of r²SCAN, 11 of 136 crystals with a measured structure had an imaginary mode, and in 7 crystals whose lowest mode was at 20i to 73i cm⁻¹, VASP's lay within 9 cm⁻¹ of it."}, "notes": ["The force constants are from frozen waves at 6 distinct wavevectors, on a superlattice that is at least 8 Å across. The softest waves were calculated again with more k-points.", "The electrons are smeared by 0.15 eV, which weakens any anomaly that comes from the Fermi surface.", "The zone's boundary is listed only where a wave doubles the cell.", "The k-points can move a metal's low modes far: in our tests a denser mesh raised one by half in one metal, and made a large imaginary one real in another.", "The spectrum is that of this magnetic state, and weak moments that the real metal lacks could hide an instability.", "The dispersion's lines are in the reciprocal axes of the conventional cell, and run from Γ up to the wave that doubles the primitive cell. A point with * is interpolated, which is least sure for the lowest branches, and can make a real mode imaginary. On a superlattice under 10 Å across, a low mode with * can be off by half or more, as one was in our test of HfVGe. A mode with * that lies below the lowest calculated one may be the interpolation's own error.", "A negative frequency is an imaginary one.", "Wavevectors q are in the reciprocal axes of the conventional cell.", "The remaining notes are on the crystal's structure and ground state.", "Without a U, r²SCAN can turn an insulating oxide or halide with moments into a metal.", "r²SCAN can give a metal moments that are too large, or that the real one lacks, and can choose the wrong order."], "caution": "Some of these results are doubtful; see the notes after them.", "values": {"has_imaginary_modes": true, "most_imaginary_frequency_cm-1": -19, "most_imaginary_at": "q = (1/2, 1/2, 0)", "highest_frequency_cm-1": 430, "optical_frequencies_at_gamma_cm-1": [50, 55, 63, 87, 93, 94, 99, 101, 129, 142, 159, 177, 213, 227, 234, 236, 247, 266, 288, 316, 350, 356, 361, 416], "frequencies_at_zone_boundary_cm-1": {"q = (1/2, 1/2, 0)": [-19, 40, 59, 71, 82, 88, 99, 108, 114, 119, 123, 150, 157, 158, 173, 181, 213, 219, 237, 248, 270, 272, 286, 294, 320, 352, 410], "q = (1, 0, 0)": [-19, 30, 36, 57, 63, 72, 84, 86, 107, 110, 110, 115, 126, 159, 166, 202, 213, 226, 236, 247, 264, 288, 316, 335, 353, 354, 429], "q = (1, 0, 1/2)": [-14, 19, 52, 57, 61, 71, 84, 88, 88, 101, 110, 138, 139, 169, 191, 195, 219, 235, 246, 256, 259, 290, 331, 350, 351, 356, 401], "q = (0, 0, 1/2)": [30, 37, 42, 57, 58, 63, 79, 82, 96, 101, 101, 118, 131, 156, 167, 194, 209, 217, 235, 248, 274, 298, 316, 343, 353, 353, 429], "q = (1/2, 1/2, 1/2)": [47, 48, 64, 73, 79, 80, 95, 101, 117, 119, 127, 147, 158, 159, 176, 179, 206, 218, 242, 250, 266, 276, 286, 300, 318, 357, 401]}, "dispersion_cm-1": {"(ζ, 0, 0)": {"ζ = 0": [0, 0, 0, 50, 55, 63, 87, 93, 94, 99, 101, 129, 142, 159, 177, 213, 227, 234, 236, 247, 266, 288, 316, 350, 356, 361, 416], "ζ = 1/2*": [14, 20, 37, 52, 52, 68, 81, 86, 93, 104, 108, 122, 150, 162, 181, 188, 219, 234, 237, 247, 273, 287, 301, 351, 351, 355, 425], "ζ = 1": [-19, 30, 36, 57, 63, 72, 84, 86, 107, 110, 110, 115, 126, 159, 166, 202, 213, 226, 236, 247, 264, 288, 316, 335, 353, 354, 429]}, "(0, ζ, 0)": {"ζ = 0": [0, 0, 0, 50, 55, 63, 87, 93, 94, 99, 101, 129, 142, 159, 177, 213, 227, 234, 236, 247, 266, 288, 316, 350, 356, 361, 416], "ζ = 1/4*": [-29, 24, 55, 66, 73, 79, 94, 95, 111, 116, 122, 137, 147, 157, 166, 187, 222, 230, 241, 256, 271, 285, 314, 321, 327, 358, 403], "ζ = 1/2*": [20, 52, 57, 70, 79, 86, 98, 105, 114, 124, 124, 142, 161, 163, 176, 177, 201, 229, 241, 244, 264, 276, 290, 291, 326, 341, 412], "ζ = 1": [-19, 30, 36, 57, 63, 72, 84, 86, 107, 110, 110, 115, 126, 159, 166, 202, 213, 226, 236, 247, 264, 288, 316, 335, 353, 354, 429]}, "(0, 0, ζ)": {"ζ = 0": [0, 0, 0, 50, 55, 63, 87, 93, 94, 99, 101, 129, 142, 159, 177, 213, 227, 234, 236, 247, 266, 288, 316, 350, 356, 361, 416], "ζ = 1/4*": [20, 22, 36, 51, 54, 68, 77, 79, 97, 97, 103, 125, 149, 155, 183, 192, 217, 232, 234, 247, 267, 295, 307, 351, 354, 355, 424], "ζ = 1/2": [30, 37, 42, 57, 58, 63, 79, 82, 96, 101, 101, 118, 131, 156, 167, 194, 209, 217, 235, 248, 274, 298, 316, 343, 353, 353, 429]}}, "density_of_states": {"bin_width_cm-1": 25, "percent_of_modes": [2, 5, 9, 12, 10, 7, 7, 5, 6, 7, 6, 6, 5, 5, 3, 0, 3, 0], "percent_imaginary": 0.8}, "mean_frequency_cm-1": null, "zero_point_energy_meV_per_atom": null, "vibrational_entropy_J_per_K_mol_atoms": null, "isochoric_heat_capacity_J_per_K_mol_atoms": null}, "structure": {"cell": {"a": 11.763, "b": 4.274, "c": 7.569, "beta": 124.77}, "sites": [["Ag", "4i", 0.1852, 0, 0.6304], ["La", "2a", 0, 0, 0], ["F", "4i", 0.005, 0, 0.6961], ["F", "4i", 0.2439, 0, 0.3269], ["F", "4i", 0.3772, 0, 0.955]], "relaxed_in": "r²SCAN", "starting_structure": "a calculated one from the Alexandria database"}, "ground_state": {"method": "r²SCAN", "program": "our DFT code", "energy_above_hull_meV_per_atom": 107, "magnetic_order": "ferromagnetic", "kind_of_order_is_decided_in_this_method": false}, "notes_on_the_results": {"notes": ["There are imaginary modes at 3 of the 6 wavevectors that were calculated. The lowest calculated mode is 19i cm⁻¹ at q = (1/2, 1/2, 0). It has 59% of its kinetic energy on Ag, 25% on F and 16% on La, and moves the atoms mostly along a. F moves furthest. So in r²SCAN the crystal would distort at 0 K, but that functional can invent such a mode in a magnetic metal. In our test it gave a stable ferromagnet (hcp Co) a mode of about 250i cm⁻¹ in two codes, where PBEsol has a real one at 266 cm⁻¹.", "The sums over the modes don't count as values, since they need every mode to be real. With every imaginary mode, which is 0.8% of all, taken as a real one of the same size, the sums over the zone give a mean frequency of 180 cm⁻¹, a zero-point energy of 33.4 meV per atom, and at 298 K an entropy of 35.2 and a heat capacity of 23.0 J/(K·mol of atoms). The lowest gap in the spectrum runs from 362 to 387 cm⁻¹.", "It's calculated as a metal, without LO–TO splitting, so if the real crystal has a gap, the top of each band of modes may be too low.", "The forces are those of its calculated ferromagnetic order at 0 K.", "The remaining notes are on the crystal's structure and ground state.", "Started from a learned potential's guess instead, DFT relaxes the crystal into another form, with space group C2/m and 17.34 Å³ per atom, which is 11 meV per atom lower, and which the energy above the hull doesn't count.", "The magnetic order is undecided, since the lowest states are too close to rank with confidence."]}, "run_times": {"this_property": ["Our DFT code, r²SCAN single point, 127 runs (spin-polarised): from 26 s (9 atoms, 480 k-points) to 7.6 min (18 atoms, 480 k-points) on 16 vCPUs, summing to 4.9 h.", "phonopy, phonon spectrum and thermal properties from given force constants (9 atoms): 2 s on 4 vCPUs (AMD EPYC).", "phonopy, phonon density of states from given force constants (9 atoms): 1 s on 4 vCPUs (AMD EPYC).", "phonopy, phonon dispersion from given force constants (9 atoms): 1 s on 4 vCPUs (AMD EPYC).", "Together these used 79 vCPU-hours."]}}